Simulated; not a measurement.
{"formula": "GaS", "space_group": "P6_3/mmc", "property": "point defect", "of": {"defect": "F on S's site"}, "method": {"name": "HSE06 supercell at one k-point, with the atoms held where r²SCAN+rVV10 left them after a search in PBEsol, and corrected for its size", "program": "VASP 6.6.1, with our DFT code for the band gap and the permittivities, and pydefect 0.10.1 for the correction", "known_error": "Twenty donors' levels were 0.13 eV from measured ones on average, but the eight deeper than 0.1 eV were 0.3 off and the worst 1.2."}, "notes": ["Charges from +1 to −1 were calculated, in a supercell of 56 atoms whose images lie 9.5 Å apart. There, at one mean-value k-point, away from Γ, VASP relaxed eight defect structures with PBEsol, and then, with r²SCAN+rVV10, the best at each charge that the defect held. A relaxation stops, often at its first step in the second functional, once it is predicted to gain under 4 meV more in the first or 8 meV in the second, and that gain is counted. One that runs out of steps may have up to 50 meV left. The size correction (after Kumagai and Oba) uses a static permittivity of 5.4 to 9.5 by axis.", "Only the nearest neighbours are listed, so longer bonds may be left out.", "The remaining notes are on the crystal's structure and ground state.", "The gap in r²SCAN+rVV10 is typically 20 to 30% too narrow, by our tests."], "caution": "Some of these results are doubtful; see the notes after them.", "structure": {"cell": {"a": 3.581, "c": 15.507}, "sites": [["Ga", "4e", 0, 0, 0.1714], ["S", "4f", "1/3", "2/3", 0.1024]], "relaxed_in": "r²SCAN+rVV10", "starting_structure": "a calculated one from the Materials Project"}, "values": {"host_band_gap_eV": 2.4, "stable_charges": [1, 0, -1], "transition_levels": [{"charges": "+1/0", "above_valence_band_eV": 1.29, "below_conduction_band_eV": 1.11}, {"charges": "0/-1", "above_valence_band_eV": 1.4, "below_conduction_band_eV": 1.0}]}, "ground_state": {"method": "r²SCAN+rVV10", "program": "our DFT code", "energy_above_hull_meV_per_atom": 0, "magnetic_order": "none"}, "notes_on_the_results": {"notes": ["VASP then ran HSE06 on three of the defect's structures and on the perfect cell, with the atoms held. Those are the states that were stable in r²SCAN or might become so, and the hybrid hasn't tested any other charge. The valence-band top is the perfect cell's highest level, moved by r²SCAN's step from its k-point to the true top, and the gap of 2.4 eV is HSE06's by our DFT code.", "As the Fermi level rises through the gap, the defect's charge goes from +1 to 0, then −1. (+1/0) lies 1.29 eV above the valence-band top and 1.11 eV below the conduction-band bottom. (0/−1) lies 1.40 eV above the valence-band top and 1.00 eV below the conduction-band bottom.", "Counting from the valence-band top, the study from r²SCAN+rVV10's energies, in the same gap, has (+1/0) at 1.20 eV; (0/−1) at 1.30 eV.", "At a charge of +1, it has 3 Ga at 2.14 to 2.18 Å, where S had 3 Ga at 2.33 Å, and lies 0.6 Å off the site. At a charge of 0, with one unpaired electron and 42% of the atoms' spin on one Ga, it has 2 Ga at 1.98 to 2.01 Å, where S had 3 Ga at 2.33 Å, and lies 0.7 Å off the site. At a charge of −1, it has 2 Ga at 1.90 to 2.13 Å, where S had 3 Ga at 2.33 Å, and lies 0.9 Å off the site.", "The charge 0 is stable by only 0.05 eV, which is within this method's error, so it may not be stable at all."]}, "run_times": {"this_property": ["Our DFT code, r²SCAN single point, 2 runs (8 atoms): 4 s (98 k-points) and 6 s (363 k-points) on 4 vCPUs (Intel Xeon 6975P-C).", "Our DFT code, r²SCAN single point with band energies, 5 runs (8 atoms): from 4 s (98 k-points, bands at 17 k-points) to 8 s (98 k-points, bands at 15 k-points) on 4 vCPUs, summing to 27 s.", "Our DFT code, HSE06 single point with band energies, 2 runs (8 atoms, 98 k-points): 15 s (bands at 1 k-point) and 34 s (bands at 2 k-points) on 16 vCPUs.", "Our DFT code, r²SCAN DFPT Γ-point phonons, permittivity and Born charges with their ground state (8 atoms, 128 k-points, 128-point k-mesh for the density and further k-points of its own for the field's response): 15 s on 16 vCPUs (AMD EPYC).", "pydefect, finite-size charge corrections, 9 runs: 2 to 3 s each on 4 vCPUs, summing to 19 s.", "Its runs, timed or not, include those on the perfect crystal, and the semilocal search for the defect's structures."]}}